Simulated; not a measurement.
{"formula": "Mg3MnCo2", "space_group": "Fd-3m", "property": "Bader charges", "method": {"name": "r²SCAN, with Bader's analysis of the density", "program": "our DFT code", "known_error": "In our tests on over 100 crystals, our DFT code's and VASP's mean charges of an element differed by 0.01 e in the median, and by about 0.3 e at most, in perchlorates, where our DFT code's match a calculation with all the electrons."}, "notes": ["Sites are numbered by element in the order of the structure's list, and are given only where an element's atoms differ by 0.05 e or more.", "A range is over the atoms of one site, which the magnetic order or its distortion makes unlike.", "A Bader charge is not an oxidation state: in a salt it's usually smaller, and in an alloy it also counts how the atoms share the space.", "Our own script averages the atoms' charges, and gives any maximum of the density on a bond between two like atoms of a non-metal or metalloid to those atoms.", "Electrons between the atoms, as in an electride, count as an atom's unless the density has a maximum there.", "The remaining notes are on the crystal's structure and ground state.", "r²SCAN puts the magnetic metals Cr, Fe and Co too low in energy beside many of their compounds, so one that has been made can seem unstable, most of all where that element is among its competing phases.", "A non-collinear magnetic order, of which none was calculated, may be lower.", "r²SCAN can give a metal moments that are too large, or that the real one lacks, and can choose the wrong order."], "caution": "The crystal's structure or ground state is in some doubt; see the notes after the results.", "structure": {"origin_choice": 2, "cell": {"a": 11.522}, "sites": [["Mg", "48f", 0.4266, 0.125, 0.125], ["Mn", "16c", 0, 0, 0], ["Co", "32e", 0.2016, 0.2016, 0.2016]], "relaxed_in": "r²SCAN", "starting_structure": "a guess, made by putting other elements into another crystal's structure, and relaxing or resizing it with learned potentials"}, "values": {"mean_charges_e": {"Mg": 1.39, "Mn": -0.28, "Co": -1.95}, "charges_of_unlike_sites_e": {"Co": {"from": -1.98, "to": -1.91}}, "mean_basin_volumes_Å3": {"Mg": 7.9, "Mn": 16.8, "Co": 27.5}}, "ground_state": {"method": "r²SCAN", "program": "our DFT code", "energy_above_hull_meV_per_atom": 102, "magnetic_order": "antiferromagnetic", "kind_of_order_is_decided_in_this_method": false}, "notes_on_the_results": {"notes": ["The remaining notes are on the crystal's structure and ground state.", "The magnetic order is undecided, since the lowest states are too close to rank with confidence.", "In its magnetic order, a distortion shifts atoms by up to 0.09 Å, which is averaged out in the structure that is given."]}, "run_times": {"this_property": ["Our DFT code, r²SCAN single point with Bader charges (24 atoms, 6×6×6 k-mesh, spin-polarised): 2.4 min on 16 vCPUs (AMD EPYC)."]}}